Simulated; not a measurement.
{"formula": "Ag3Zn2In2", "space_group": "P-1", "property": "orbital make-up of the electronic states", "method": {"name": "r²SCAN, with Löwdin's projections of the states", "program": "our DFT code", "known_error": "In our tests on 61 crystals, our DFT code and VASP agreed within 0.05 eV on a centre and 1 point on a share nine times in ten, but another choice of orbitals often changes a share by 10 to 60% of itself, and typically moves a centre by 0.1 eV, or by 0.3 for an early metal's d and 0.7 for a metal's p."}, "notes": ["Our DFT code projects the states on free atoms' orbitals, made orthogonal by Löwdin's method, and our own script averages over energy, so counts and shares are approximate.", "A shell's centre is the mean energy of the middle 80% of its filled states, over all its element's atoms, and its marks are the means around their 10% and 90% points. Its count includes its share of the bonds, so a formally empty shell has one too.", "In our tests against measurement (in arXiv:1505.05245 and arXiv:2007.11150), r²SCAN put the d states of Zn and Cd 1.6 to 3.2 eV too high.", "Energies are from the Fermi level, and states are counted down to −12 eV, or −17 for Zn 3d, In 5s and In 5p. A shell may have gaps between its marks, so its centre is a mean and needn't be a level. Weight in a distant band can pull a mark far out, and the centre too.", "Densities of states are of both spins, and are converged to about 5%, except beside narrow peaks and in dips. Those at the Fermi level are averaged over about 0.1 eV, so beside a steep edge they take in its tail.", "The rest of the states lies in shells that aren't named, such as most elements' outer s, or in no orbital, as between the atoms. Most metals' empty p shells aren't projected on, so their neighbours' counts and shares take in part of that weight.", "These states are calculated without spin–orbit coupling, which would split In 5p."], "caution": "The crystal's structure or ground state is in some doubt; see the notes after the results.", "values": {"filled_shells": {"Ag 4d": {"electrons_per_atom": 9.8, "centre_eV": -5.21, "lower_mark_eV": -6.2, "upper_mark_eV": -4.2}, "Zn 3d": {"electrons_per_atom": 10.0, "centre_eV": -7.83, "lower_mark_eV": -8.2, "upper_mark_eV": -7.4}, "In 5s": {"electrons_per_atom": 1.5, "centre_eV": -5.76, "lower_mark_eV": -8.8, "upper_mark_eV": -1.4}, "In 5p": {"electrons_per_atom": 2.8, "centre_eV": -3.32, "lower_mark_eV": -7.2, "upper_mark_eV": -0.6}}, "states_at_the_fermi_level_per_eV_per_atom": 0.24, "mean_states_per_eV_per_atom_in_ranges_from_the_fermi_level": {"−1.5 to 0 eV": 0.29, "−0.3 to 0 eV": 0.26, "0 to 0.3 eV": 0.24, "0 to 1.5 eV": 0.28}, "shares_at_the_fermi_level_percent": {"In 5p": 47, "In 5s": 9, "Ag 4d": 7, "Zn 3d": 1, "the rest": 37}, "states_at_the_fermi_level_per_eV_per_atom_of_its_element": {"Ag 4d": 0.038, "Zn 3d": 0.007, "In 5s": 0.079, "In 5p": 0.4}}, "structure": {"cell": {"a": 4.745, "b": 4.966, "c": 6.03, "alpha": 89.63, "beta": 102.18, "gamma": 108.57}, "sites": [["Ag", "1a", 0, 0, 0], ["Ag", "2i", 0.2465, 0.5698, 0.2088], ["Zn", "2i", 0.1474, 0.2514, 0.5933], ["In", "2i", 0.3941, 0.8194, 0.7443]], "relaxed_in": "r²SCAN", "starting_structure": "a calculated one from the Alexandria database"}, "ground_state": {"method": "r²SCAN", "program": "our DFT code", "energy_above_hull_meV_per_atom": 92, "magnetic_order": "none"}, "notes_on_the_results": {"notes": ["Within 1.5 eV of the Fermi level the density of states, per eV and atom and averaged over about 0.1 eV, is highest (0.35) at the upper end of that range. Within 1.5 eV of the Fermi level it is lowest (0.24) at +0.10 eV.", "The remaining notes are on the crystal's structure and ground state.", "Started from a learned potential's guess instead, DFT relaxes the crystal into another form, with space group P-1 and 19.07 Å³ per atom, which is 11 meV per atom lower, and which the energy above the hull doesn't count."]}, "run_times": {"this_property": ["Our DFT code, r²SCAN single point with density of states (7 atoms, 384 k-points, 2,310-point k-mesh for the density of states): 34 s on 16 vCPUs (AMD EPYC)."]}}